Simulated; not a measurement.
{"formula": "Nb2FeNiSn2", "space_group": "I-42d", "property": "second-order optical susceptibility", "method": {"name": "r²SCAN perturbation theory to third order, for the electrons at low frequency with the ions held", "program": "The DFT code, with our own scripts for the figures over directions", "known_error": "In our tests on CdTe, ZnGeP₂, GaAs and ZnO, whose gaps in r²SCAN are under 1.5 eV, the largest entries were 1.2, 1.2, 1.35 and 3.2 times those measured with infrared light (ZnO's by Zu et al., arXiv:2304.14532), and a smaller entry was far rougher."}, "notes": ["The response has local fields but no excitons, and keeps r²SCAN's own gap, which is about 0.6 eV on its k-mesh, though a mesh can miss the band edges.", "d is half of χ⁽²⁾, in Voigt's notation with x, y and z along a, b and c. Symmetry, and Kleinman's at low frequency, gives the entries that aren't listed, and all change sign in the inverted crystal.", "A powder's d is Kurtz and Perry's root mean square over orientations, which ignores phase matching. The largest d is a size, without its sign.", "A direction in square brackets is a lattice vector's.", "The values leave out spin–orbit coupling.", "The remaining notes are on the crystal's structure and ground state.", "In an intermetallic compound, boride, carbide or silicide of a transition metal, the gap in r²SCAN can be too wide as well as too narrow."], "structure": {"cell": {"a": 5.955, "c": 11.897}, "sites": [["Nb", "8d", 0.2378, 0.25, 0.125], ["Fe", "4a", 0, 0, 0], ["Ni", "4b", 0, 0, 0.5], ["Sn", "8d", 0.745, 0.25, 0.125]], "relaxed_in": "r²SCAN", "starting_structure": "a calculated one from the Open Quantum Materials Database"}, "values": {"powder_d_pm_per_V": 167, "largest_d_with_pump_and_harmonic_polarised_alike_pm_per_V": 228, "light_polarised_for_that_d": "along [221]", "d_pm_per_V": {"d14": -197}, "refractive_indices_for_light_polarised": {"across c": 4.909, "along c": 4.955}, "miller_ratio_pm_per_V": 0.013}, "ground_state": {"method": "r²SCAN", "program": "dft", "energy_above_hull_meV_per_atom": 0, "magnetic_order": "none"}, "notes_on_the_results": {"notes": ["Miller's ratio is the powder's d over the cube of the mean linear susceptibility. The run bounds its own numerical error at 0.04 pm/V in an entry of d."]}, "run_times": {"this_property": ["r²SCAN DFPT Raman tensors and χ⁽²⁾ with their ground state (12 atoms, 4×4×4 k-mesh, 8×8×8 k-mesh for the density and further k-points of its own for the field's response): 3.5 min on 16 vCPUs (AMD EPYC)."]}}